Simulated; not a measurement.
{"formula": "Bi2GeO5", "space_group": "Cm", "property": "infrared spectrum", "method": {"name": "r²SCAN, from the harmonic vibrations at Γ and the Born charges", "program": "dft", "known_error": "In our tests of r²SCAN on 200 measured infrared and Raman lines of 41 crystals, half of the frequencies were within 1.6% and nine in ten within 7%, soft ones worst, but no intensity was compared with a measurement."}, "notes": ["By symmetry, the optical modes are 12A′ + 9A″, seen in both Raman and infrared spectra.", "Only a few kinds of bond are examined in naming a mode's motion, so it may also stretch others.", "The lines are at their harmonic, transverse frequencies. Stability away from Γ wasn't calculated. Intensities are areas, averaged over directions and for a mole of the formula as it's written. A relative one has the largest as 100. Brackets give the direction of the field that is absorbed. Only the main shares of the kinetic energy are given.", "r²SCAN can greatly overstate the polar distortion of a salt of Pb or Bi, and the frequencies and the static permittivity may then be well off.", "The values leave out spin–orbit coupling.", "The remaining notes are on the crystal's structure and ground state.", "With spin–orbit coupling a gap in r²SCAN is usually too narrow, so it needn't be nearer the real one than the gap without."], "caution": "Some of these results are doubtful; see the notes after them.", "values": {"infrared_active_lines": 21, "strongest_line_cm-1": 386, "its_intensity_km_per_mol": 1180, "total_intensity_km_per_mol": 6690, "highest_polar_longitudinal_frequency_cm-1": 782, "lines": [{"frequency_cm-1": 71, "symmetry": "A″ (∥ b)", "relative_intensity": 12, "raman_active": true, "kinetic_energy": "Bi 75%, Ge 16%"}, {"frequency_cm-1": 92, "symmetry": "A′ (⊥ b)", "relative_intensity": 11, "raman_active": true, "kinetic_energy": "Bi 65%, O 23%"}, {"frequency_cm-1": 113, "symmetry": "A″ (∥ b)", "relative_intensity": 2, "raman_active": true, "kinetic_energy": "Bi 91%"}, {"frequency_cm-1": 141, "symmetry": "A′ (⊥ b)", "relative_intensity": 5, "raman_active": true, "kinetic_energy": "O 67%, Ge 20%"}, {"frequency_cm-1": 159, "symmetry": "A″ (∥ b)", "relative_intensity": 52, "raman_active": true, "kinetic_energy": "Bi 50%, O 29%, Ge 21%"}, {"frequency_cm-1": 170, "symmetry": "A′ (⊥ b)", "relative_intensity": 34, "raman_active": true, "kinetic_energy": "O 55%, Bi 37%"}, {"frequency_cm-1": 200, "symmetry": "A″ (∥ b)", "relative_intensity": 17, "raman_active": true, "kinetic_energy": "O 95%", "motion": "turns GeO₅ groups"}, {"frequency_cm-1": 213, "symmetry": "A′ (⊥ b)", "relative_intensity": 2, "raman_active": true, "kinetic_energy": "O 48%, Ge 33%, Bi 19%"}, {"frequency_cm-1": 258, "symmetry": "A′ (⊥ b)", "relative_intensity": 16, "raman_active": true, "kinetic_energy": "O 74%, Ge 15%"}, {"frequency_cm-1": 300, "symmetry": "A″ (∥ b)", "relative_intensity": 48, "raman_active": true, "kinetic_energy": "O 86%", "motion": "turns GeO₅ groups"}, {"frequency_cm-1": 337, "symmetry": "A′ (⊥ b)", "relative_intensity": 1, "raman_active": true, "kinetic_energy": "O 83%", "motion": "bends GeO₅ groups"}, {"frequency_cm-1": 354, "symmetry": "A′ (⊥ b)", "relative_intensity": 54, "raman_active": true, "kinetic_energy": "O 75%, Ge 25%", "motion": "bends GeO₅ groups"}, {"frequency_cm-1": 369, "symmetry": "A″ (∥ b)", "relative_intensity": 26, "raman_active": true, "kinetic_energy": "O 98%", "motion": "bends GeO₅ groups"}, {"frequency_cm-1": 386, "symmetry": "A″ (∥ b)", "relative_intensity": 100, "raman_active": true, "kinetic_energy": "O 66%, Ge 30%", "motion": "stretches Bi–O"}, {"frequency_cm-1": 444, "symmetry": "A′ (⊥ b)", "relative_intensity": 8, "raman_active": true, "kinetic_energy": "O 99%", "motion": "stretches Ge–O antisymmetrically"}, {"frequency_cm-1": 472, "symmetry": "A′ (⊥ b)", "relative_intensity": 92, "raman_active": true, "kinetic_energy": "O 83%", "motion": "bends GeO₅ groups"}, {"frequency_cm-1": 559, "symmetry": "A″ (∥ b)", "relative_intensity": 7, "raman_active": true, "kinetic_energy": "O 99%", "motion": "stretches Bi–O"}, {"frequency_cm-1": 598, "symmetry": "A″ (∥ b)", "relative_intensity": 1, "raman_active": true, "kinetic_energy": "O 98%", "motion": "bends GeO₅ groups"}, {"frequency_cm-1": 666, "symmetry": "A′ (⊥ b)", "relative_intensity": 33, "raman_active": true, "kinetic_energy": "O 86%", "motion": "stretches Ge–O antisymmetrically"}, {"frequency_cm-1": 673, "symmetry": "A′ (⊥ b)", "relative_intensity": 23, "raman_active": true, "kinetic_energy": "O 87%", "motion": "stretches Ge–O"}, {"frequency_cm-1": 755, "symmetry": "A′ (⊥ b)", "relative_intensity": 21, "raman_active": true, "kinetic_energy": "O 92%", "motion": "stretches Ge–O"}]}, "structure": {"cell": {"a": 7.539, "b": 8.147, "c": 5.646, "beta": 131.39}, "sites": [["Bi", "4b", 0, 0.229, 0], ["Ge", "2a", 0.0919, 0, 0.614], ["O", "2a", 0.4076, 0, 0.8607], ["O", "2a", 0.9104, 0, 0.7181], ["O", "2a", 0.9328, 0, 0.2095], ["O", "4b", 0.1249, 0.233, 0.7007]], "relaxed_in": "r²SCAN", "starting_structure": "a calculated one from the Alexandria database"}, "ground_state": {"method": "r²SCAN", "program": "dft", "energy_above_hull_meV_per_atom": 117, "magnetic_order": "none"}, "notes_on_the_results": {"notes": ["The second strongest line, at 472 cm⁻¹, is 92% as strong as the strongest, so a small error could make them change places.", "The Born charges, as means over directions and each element's atoms, are 4.08 for Bi, 3.36 for Ge and −2.31 for O. A line's dipole needn't follow from the mean Born charges, since their principal values run from 2.44 to 5.50 for Bi and from −4.12 to −0.80 for O.", "The remaining notes are on the crystal's structure and ground state.", "Another structure of this formula, one from the Materials Project in space group Cmc2_1, lies 109 meV per atom below the crystal.", "Without spin–orbit coupling, a wide gap in r²SCAN of an oxide of Bi is typically within about 10% of the measured edge of absorption."]}, "run_times": {"this_property": ["r²SCAN DFPT Γ-point phonons, permittivity and Born charges with their ground state (8 atoms, 5×5×5 k-mesh, further k-points of its own for the field's response): 45 s on 16 vCPUs (Intel Xeon)."]}}